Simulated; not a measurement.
{"formula": "Pd12Cu3In", "space_group": "P4/mmm", "property": "relaxed structure and formation energy", "method": {"name": "r²SCAN", "program": "dft", "known_error": "On alloys and other crystals with few anions or none in our tests, it missed measured formation enthalpies by 0.05 eV per atom and volumes by 1.5% on average. Its competing phases and elements may have used any of our builds. Put on one zero, their energies agreed within 0.13 meV per atom in nine of ten, but about one magnetic run in fifty ended in another state."}, "notes": ["A learned potential took the relaxation's first steps, and DFT finished it. No distortion of lower symmetry was looked for, except any that an order of spins or orbitals brings, so the crystal may be unstable against one.", "The hull is built from a list of measured and predicted phases of these elements, in the same method. Most of those were relaxed by a learned potential and then loosely by DFT, which in a few left the potential's cell as it was.", "In our tests the cohesive energies of 22 transition metals missed by 0.4 eV per atom on average, and a compound carries its elements' errors in proportion.", "The states at the Fermi level are averaged over about 0.1 eV.", "A label such as Pd1 counts that element's sites, in the structure's order.", "The formation energy is relative to fcc Pd (ferromagnetic in r²SCAN, unlike the real metal; the moments lower that metal by about 10 meV per Pd atom), fcc Cu and tetragonal In.", "Our list of phases has no other structure of this formula, so none was compared."], "structure": {"cell": {"a": 3.89, "c": 15.431}, "sites": [["Pd", "1a", 0, 0, 0], ["Pd", "1b", 0, 0, 0.5], ["Pd", "2g", 0, 0, 0.2435], ["Pd", "4i", 0, 0.5, 0.1217], ["Pd", "4i", 0, 0.5, 0.3665], ["Cu", "1c", 0.5, 0.5, 0], ["Cu", "2h", 0.5, 0.5, 0.2442], ["In", "1d", 0.5, 0.5, 0.5]], "relaxed_in": "r²SCAN", "before_relaxation": {"source": "a calculated one from the Alexandria database", "space_group": "P4/mmm", "cell": {"a": 3.933, "c": 15.668}, "sites": [["Pd", "1a", 0, 0, 0], ["Pd", "1b", 0, 0, 0.5], ["Pd", "2g", 0, 0, 0.2439], ["Pd", "4i", 0, 0.5, 0.122], ["Pd", "4i", 0, 0.5, 0.3668], ["Cu", "1c", 0.5, 0.5, 0], ["Cu", "2h", 0.5, 0.5, 0.2447], ["In", "1d", 0.5, 0.5, 0.5]]}}, "values": {"formation_energy_eV_per_atom": -0.158, "energy_above_hull_meV_per_atom": 18, "cohesive_energy_eV_per_atom": 4.11, "band_gap_eV": 0.0, "states_at_fermi_level_per_eV_per_atom": 0.99, "unenhanced_sommerfeld_coefficient_mJ_per_K2_per_mol_of_atoms": 2.34, "density_g_per_cm3": 11.26, "volume_Å3_per_atom": 14.59, "magnetic_order": "none", "dimensions_of_bonding": 3, "is_polar": false, "nearest_neighbours_Å": {"Pd–Cu": 2.7, "Pd–Pd": 2.7, "Pd–In": 2.75}, "neighbours": {"Pd1, Pd3 and Pd4": "8 Pd at 2.70 to 2.75 Å and 4 Cu at 2.70 to 2.75 Å [cuboctahedron]", "Pd2": "4 In at 2.75 Å and 8 Pd at 2.83 Å [cuboctahedron]", "Pd5": "2 Cu at 2.71 Å, 8 Pd (2 at 2.72, 4 at 2.75 and 2 at 2.83 Å) and 2 In at 2.83 Å [cuboctahedron]", "Cu1 and Cu2": "12 Pd at 2.70 to 2.75 Å [cuboctahedron]", "In": "12 Pd (4 at 2.75 and 8 at 2.83 Å) [cuboctahedron]"}, "shortest_distances_of_other_pairs_Å": {"Cu–Cu": 3.77, "In–In": 3.89, "Cu–In": 3.95}, "lowest_mixture_of_other_formulas": [{"formula": "Pd8In", "space_group": "I4/mmm", "share_of_atoms": 0.562, "formation_energy_eV_per_atom": -0.231, "structure_is_from": "Alexandria"}, {"formula": "PdCu", "space_group": "Pm-3m", "share_of_atoms": 0.375, "formation_energy_eV_per_atom": -0.124, "structure_is_from": "the Materials Project"}, {"formula": "Pd", "share_of_atoms": 0.062}], "energy_above_that_mixture_meV_per_atom": 18}, "notes_on_the_results": {"notes": ["The relaxed crystal is itself among the listed phases, one from Alexandria.", "No lower state came from starting with parallel or opposed spins. The first, coarse run had moments, which died in the relaxation."]}, "run_times": {"relaxation_and_ground_state": ["The learned potential PET-MAD, first guess at the structure, which DFT may not use (16 atoms): 15 s on 4 vCPUs (AMD EPYC).", "r²SCAN single point, 2 runs (16 atoms): 13 s (243 k-points, light settings) and 21 s (36 k-points, spin-polarised) on 4 vCPUs (AMD EPYC).", "r²SCAN single point, 19 runs (16 atoms): from 9 s to 41 s (both of those: 243 k-points, spin-polarised, light settings) on 16 vCPUs, summing to 5.8 min.", "r²SCAN relaxation, 3 runs (16 atoms): from 16 s (196 k-points, spin-polarised, 4 steps) to 30 s (864 k-points, 5 steps) on 16 vCPUs, summing to 76 s.", "r²SCAN single point with band energies (16 atoms, 196 k-points, bands at 111 k-points): 10 s on 16 vCPUs (AMD EPYC).", "Together these used 2.0 vCPU-hours."]}}